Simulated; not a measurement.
{"formula": "Cu2CdGeTeS3", "space_group": "Cm", "property": "point defect", "of": {"defect": "Te vacancy"}, "method": {"name": "HSE06 supercell at one k-point, with the atoms held where r²SCAN left them after a search in PBEsol, and corrected for its size", "program": "VASP 6.6.1, with our DFT code for the band gap and the permittivities, and pydefect 0.10.1 for the correction", "known_error": "Seven anion vacancies' levels were 0.5 eV from measured ones on average."}, "notes": ["VASP then ran HSE06 on one of the defect's structures and on the perfect cell, with the atoms held. Those are the states that were stable in r²SCAN or might become so, and the hybrid hasn't tested any other charge. The valence-band top is the perfect cell's highest level, moved by r²SCAN's step from its k-point to the true top, and the gap of 1.2 eV is HSE06's by our DFT code. These values leave out spin–orbit coupling, which hardly changes the ground state's gap.", "The remaining notes are on the crystal's structure and ground state.", "r²SCAN puts Cu's and Ag's filled d levels too high, so such a compound's gap is typically 0.6 to 1.1 eV too narrow, and can close."], "caution": "Some of these results are doubtful; see the notes after them.", "structure": {"cell": {"a": 8.033, "b": 7.992, "c": 6.672, "beta": 125.58}, "sites": [["Cu", "4b", 0, 0.2234, 0], ["Cd", "2a", 0.4881, 0, 0.4547], ["Ge", "2a", 0.9656, 0, 0.4669], ["Te", "2a", 0.3575, 0, 0.7596], ["S", "2a", 0.8784, 0, 0.7346], ["S", "4b", 0.3474, 0.2754, 0.2073]], "relaxed_in": "r²SCAN", "starting_structure": "a calculated one from the Open Quantum Materials Database"}, "values": {"host_band_gap_eV": 1.2, "stable_charges": [0], "further_charges_may_be_stable": true, "transition_levels": []}, "ground_state": {"method": "r²SCAN", "program": "our DFT code", "energy_above_hull_meV_per_atom": 41, "magnetic_order": "none"}, "notes_on_the_results": {"notes": ["Charges from +2 to 0 were calculated, in a supercell of 48 atoms whose images lie 10.4 Å apart. There, at one mean-value k-point, away from Γ, VASP relaxed six defect structures with PBEsol, and then, with r²SCAN, the best at each charge that the defect held. A relaxation stops, often at its first step in the second functional, once it is predicted to gain under 4 meV more in the first or 8 meV in the second, and that gain is counted. One that runs out of steps may have up to 50 meV left. The size correction (after Kumagai and Oba) uses a static permittivity of 11.2 to 11.7 by axis, from our DFT code's perturbation theory with r²SCAN. That functional gives this crystal a direct gap of only 0.50 eV, so the permittivity is a rough one, from a coarse k-mesh that avoids the points of high symmetry.", "The defect is neutral at every Fermi level, with no level found in the gap. No positive state was found to be stable in the gap. No negative state was found to be stable in the gap.", "Counting from the valence-band top, the study from r²SCAN's energies, in the same gap, has no level in the gap.", "At a charge of 0, its nearest Ge (at first 2.56 Å away) moves about 0.5 Å inwards, its 2 nearest Cu (at first 2.58 Å away) move about 0.35 Å outwards, and its nearest Cd (at first 2.78 Å away) moves about 0.05 Å outwards.", "No run was made at a negative charge, since the search stops where PBEsol shows no level of the defect's own for more electrons, so such a state isn't ruled out."]}, "run_times": {"this_property": ["Our DFT code, r²SCAN single point (8 atoms, 60 k-points): 6 s on 4 vCPUs (AMD EPYC).", "Our DFT code, HSE06 single point with band energies (8 atoms, 80 k-points, bands at 1 k-point): 44 s on 16 vCPUs (AMD EPYC).", "Our DFT code, r²SCAN single point with band energies (8 atoms, 5×5×5 k-mesh, bands at 4 k-points): 11 s on 4 vCPUs (AMD EPYC).", "Our DFT code, r²SCAN DFPT permittivity and Born charges with their ground state (8 atoms, 48 k-points): 69 s on 16 vCPUs (AMD EPYC).", "Our DFT code, r²SCAN DFPT Γ-point phonons with their ground state (8 atoms, 48 k-points): 9.9 min on 16 vCPUs (AMD EPYC).", "pydefect, finite-size charge corrections, 3 runs: 2 s each on 4 vCPUs, summing to 6 s.", "Its runs, timed or not, include those on the perfect crystal, and the semilocal search for the defect's structures."]}}